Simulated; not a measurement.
{"material": "amorphous BaSiO₃ on GaN", "family": "amorphous insulators on GaN and silicon carbide", "design": {"channel": "GaN", "host": "Ba", "guest": "Si", "share": 0.5, "nitrogen": 0}, "what": "one cell of amorphous BaSiO₃", "formula": "Ba21O63Si21", "method": "Quenched from the melt with the learned potential PET-MAD, which also gave the vibrations, and relaxed with its cell in r²SCAN (our DFT code). The gap with vibrations is from one snapshot, so its difference from the gap at rest is noisy. A gap is at Γ. It passes over one filled level for every 20 anions, and up to as many empty ones that are spread over fewer than ten atoms. The optical permittivity is from r²SCAN in VASP.", "check_against_measurements": {"summary": "Barriers for holes were compared with 18 photoemission values from three groups, mostly of simple oxides on GaN. A change of insulator within one group's values was 0.63 eV off, against 1.03 eV for predicting no change, but among the metal oxides alone it was hardly better than predicting no change. Barriers for electrons failed the same check (1.6 eV off, no better than no change), and oxynitrides, the interface's own dipole and the other properties are unchecked.", "properties": {"barrier for holes": {"bar": "missed, with an error in a change of 0.63 eV, where 0.5 was allowed and predicting no change gives 1.03", "least_change_taken_as_resolved": "0.65 eV"}}, "failed": {"barrier for electrons": "an error in a change of 1.63 eV, against a bar of 0.50 and 1.60 for predicting no change"}}, "known_limit": "Against 12 measured cases on GaN and SiC, ten of this method's conduction edges were within about 0.8 eV, as often high as low. MgO's was about 3 eV too low, and that of an oxide of Al and Ti 1.5 eV too high. So a change in the barrier for electrons between insulators was no better than predicting none.", "caveats": ["By our own rule, a cell is partly crystallised if its cations' strongest Bragg peak is over half a perfect crystal's. Glassy ones have 0.15 to 0.4 of it, and some lie between.", "The hybrid's gaps of these glasses can miss those of real films by about 2 eV either way. Silica's is 9.9 eV against a measured 8.9 (Afanas'ev and Stesmans, 2000), and MgO's barriers on GaN are 2.3 eV for holes and 0.1 for electrons, against a measured 1.2 and 2.8 (Supardan and colleagues, 2019)."], "quench_ps": 13.8, "partly_crystallised": false, "density_g_cm3": 3.982, "optical_permittivity_zz": 2.664, "gap_ev": {"r2scan": 4.063, "hse06": 5.014, "dielectric_dependent_pbe0": 6.876, "dielectric_dependent_pbe0_with_vibrations": 6.77}, "cations": {"Ba": {"anions_around": 6.143, "median_bond_angstrom": 2.737}, "Si": {"anions_around": 4.0, "median_bond_angstrom": 1.634}}, "largest_force_left_ev_angstrom": 0.042, "structure_from_learned_potential": {"lattice_angstrom": [[12.297, 0.0, 0.0], [0.0, 12.297, 0.0], [0.0, 0.0, 12.297]], "sites_fractional": [["Ba", 0.3912, 0.1611, 0.1423], ["O", 0.5023, 0.2388, 0.4134], ["Ba", 0.1274, 0.639, 0.181], ["Si", 0.1285, 0.5883, 0.8811], ["Ba", 0.8955, 0.6471, 0.7395], ["Si", 0.0814, 0.4793, 0.4104], ["O", 0.0235, 0.6536, 0.9336], ["Si", 0.592, 0.4609, 0.0568], ["Si", 0.9683, 0.0882, 0.4603], ["O", 0.1255, 0.8004, 0.5705], ["Si", 0.1717, 0.3638, 0.9896], ["O", 0.736, 0.3006, 0.7905], ["O", 0.689, 0.7428, 0.6401], ["O", 0.5548, 0.8779, 0.737], ["O", 0.6556, 0.8975, 0.2649], ["O", 0.0774, 0.9792, 0.0819], ["O", 0.3093, 0.2504, 0.3209], ["Ba", 0.223, 0.0124, 0.5329], ["O", 0.0984, 0.5477, 0.7624], ["O", 0.0062, 0.9624, 0.4964], ["Si", 0.917, 0.6413, 0.0167], ["Ba", 0.8513, 0.3701, 0.5894], ["O", 0.8061, 0.6491, 0.9512], ["Ba", 0.0997, 0.2631, 0.2595], ["Ba", 0.4319, 0.8901, 0.2763], ["O", 0.7982, 0.6466, 0.3436], ["Si", 0.0064, 0.8378, 0.5406], ["O", 0.6803, 0.4902, 0.1459], ["O", 0.4015, 0.7426, 0.9832], ["O", 0.569, 0.4479, 0.3733], ["O", 0.3904, 0.0604, 0.3896], ["O", 0.1617, 0.4632, 0.3058], ["Si", 0.4715, 0.4621, 0.6637], ["O", 0.8801, 0.3603, 0.9321], ["Ba", 0.184, 0.3278, 0.6489], ["O", 0.7869, 0.0264, 0.1488], ["Si", 0.6755, 0.419, 0.8125], ["Si", 0.374, 0.1893, 0.419], ["Ba", 0.79, 0.4311, 0.3087], ["O", 0.1042, 0.1076, 0.7032], ["O", 0.5508, 0.4228, 0.7674], ["O", 0.007, 0.5878, 0.3696], ["Ba", 0.6595, 0.0523, 0.4305], ["Ba", 0.8792, 0.948, 0.9752], ["O", 0.9325, 0.1518, 0.5747], ["Ba", 0.615, 0.6485, 0.4782], ["O", 0.6677, 0.8838, 0.0434], ["O", 0.8162, 0.1525, 0.9304], ["Ba", 0.3766, 0.4402, 0.2584], ["O", 0.0814, 0.1322, 0.4157], ["O", 0.5163, 0.3822, 0.5687], ["O", 0.1474, 0.5, 0.5214], ["O", 0.3247, 0.5919, 0.1245], ["Si", 0.6697, 0.963, 0.1503], ["Si", 0.9328, 0.3866, 0.0516], ["O", 0.8014, 0.8488, 0.8125], ["O", 0.9054, 0.0225, 0.746], ["O", 0.7336, 0.9528, 0.6289], ["Si", 0.4299, 0.6542, 0.0836], ["Si", 0.6274, 0.8601, 0.6297], ["Si", 0.1801, 0.9086, 0.128], ["O", 0.3505, 0.4335, 0.7033], ["O", 0.1517, 0.8506, 0.243], ["O", 0.5168, 0.3581, 0.0903], ["Si", 0.9763, 0.1238, 0.698], ["Ba", 0.625, 0.6958, 0.8327], ["O", 0.5196, 0.5703, 0.0214], ["O", 0.9385, 0.5183, 0.072], ["O", 0.8651, 0.5776, 0.5342], ["O", 0.9369, 0.2339, 0.765], ["O", 0.9282, 0.7317, 0.1111], ["Ba", 0.7079, 0.2173, 0.0931], ["O", 0.1656, 0.4971, 0.9694], ["Ba", 0.7036, 0.7022, 0.1579], ["Ba", 0.1993, 0.0773, 0.9072], ["O", 0.2619, 0.3307, 0.0785], ["Ba", 0.9433, 0.91, 0.2612], ["O", 0.0548, 0.335, 0.048], ["Ba", 0.2515, 0.6369, 0.6387], ["O", 0.2946, 0.8872, 0.8648], ["O", 0.3148, 0.2018, 0.5354], ["O", 0.8768, 0.326, 0.1516], ["Si", 0.573, 0.3456, 0.4552], ["O", 0.9937, 0.3798, 0.4202], ["O", 0.3914, 0.1337, 0.9312], ["Si", 0.8344, 0.9151, 0.7073], ["O", 0.4827, 0.5888, 0.6355], ["O", 0.9411, 0.7707, 0.4457], ["O", 0.5704, 0.0526, 0.143], ["O", 0.9236, 0.8381, 0.6441], ["Si", 0.8994, 0.6438, 0.427], ["O", 0.1898, 0.301, 0.8766], ["O", 0.7435, 0.5092, 0.7514], ["Ba", 0.4049, 0.3292, 0.8969], ["O", 0.1997, 0.8019, 0.0422], ["O", 0.4925, 0.7129, 0.1818], ["Ba", 0.4939, 0.9606, 0.9172], ["O", 0.8665, 0.0773, 0.382], ["O", 0.2935, 0.9765, 0.1273], ["O", 0.6974, 0.3037, 0.4688], ["Si", 0.8432, 0.2553, 0.8587], ["O", 0.2279, 0.6779, 0.8701], ["O", 0.6549, 0.4242, 0.9433], ["Si", 0.2794, 0.7821, 0.9378], ["O", 0.5713, 0.8728, 0.5113]]}, "structure_after_r2scan": {"lattice_angstrom": [[11.994, 0.234, -0.079], [0.234, 12.438, -0.019], [-0.079, -0.019, 12.532]], "sites_fractional": [["Ba", 0.3824, 0.1527, 0.1363], ["O", 0.5038, 0.2475, 0.4303], ["Ba", 0.1208, 0.6372, 0.1798], ["Si", 0.1241, 0.5865, 0.8759], ["Ba", 0.885, 0.6501, 0.7364], ["Si", 0.0852, 0.4821, 0.4109], ["O", 0.0126, 0.6489, 0.9249], ["Si", 0.5973, 0.4643, 0.0551], ["Si", 0.9632, 0.0858, 0.4596], ["O", 0.1394, 0.8038, 0.5622], ["Si", 0.1784, 0.3685, 0.988], ["O", 0.7282, 0.2907, 0.8135], ["O", 0.6883, 0.7358, 0.652], ["O", 0.5482, 0.8753, 0.7395], ["O", 0.6358, 0.9079, 0.262], ["O", 0.0746, 0.9804, 0.0884], ["O", 0.3173, 0.2493, 0.3145], ["Ba", 0.229, 0.0174, 0.5375], ["O", 0.0985, 0.5431, 0.759], ["O", 0.0064, 0.9641, 0.5027], ["Si", 0.9072, 0.6406, 0.0093], ["Ba", 0.8518, 0.3724, 0.5882], ["O", 0.7917, 0.6544, 0.9469], ["Ba", 0.1006, 0.2673, 0.2674], ["Ba", 0.4156, 0.8814, 0.2837], ["O", 0.7933, 0.6617, 0.3441], ["Si", 0.0131, 0.8392, 0.5406], ["O", 0.6713, 0.4968, 0.1551], ["O", 0.3935, 0.7374, 0.9748], ["O", 0.5514, 0.4562, 0.3849], ["O", 0.4051, 0.0652, 0.3934], ["O", 0.1656, 0.4646, 0.3078], ["Si", 0.482, 0.4613, 0.6716], ["O", 0.8908, 0.3503, 0.9348], ["Ba", 0.182, 0.3343, 0.6511], ["O", 0.7882, 0.0171, 0.1546], ["Si", 0.6857, 0.4181, 0.8229], ["Si", 0.3775, 0.1933, 0.4184], ["Ba", 0.796, 0.4421, 0.3077], ["O", 0.1089, 0.1097, 0.699], ["O", 0.5552, 0.4347, 0.7836], ["O", 0.0024, 0.5872, 0.3689], ["Ba", 0.6445, 0.0416, 0.4344], ["Ba", 0.8787, 0.9321, 0.9807], ["O", 0.9347, 0.1567, 0.5701], ["Ba", 0.6189, 0.6436, 0.4887], ["O", 0.6631, 0.8859, 0.0475], ["O", 0.8385, 0.1437, 0.9361], ["Ba", 0.3825, 0.4353, 0.245], ["O", 0.0748, 0.1221, 0.4049], ["O", 0.5519, 0.3888, 0.5845], ["O", 0.151, 0.5051, 0.5204], ["O", 0.3201, 0.5959, 0.1245], ["Si", 0.6634, 0.9675, 0.15], ["Si", 0.9364, 0.3879, 0.0521], ["O", 0.8125, 0.8521, 0.8106], ["O", 0.9073, 0.0245, 0.7341], ["O", 0.7303, 0.9437, 0.6307], ["Si", 0.4233, 0.6565, 0.0795], ["Si", 0.6247, 0.8536, 0.6368], ["Si", 0.1808, 0.9035, 0.1245], ["O", 0.3597, 0.4222, 0.698], ["O", 0.1622, 0.845, 0.2384], ["O", 0.5309, 0.3555, 0.0743], ["Si", 0.9767, 0.1247, 0.6918], ["Ba", 0.6008, 0.6817, 0.8309], ["O", 0.5151, 0.5704, 0.0211], ["O", 0.9305, 0.5191, 0.0645], ["O", 0.8573, 0.5837, 0.5289], ["O", 0.9336, 0.2317, 0.7614], ["O", 0.9228, 0.7292, 0.1026], ["Ba", 0.7193, 0.2125, 0.0962], ["O", 0.1681, 0.4994, 0.9644], ["Ba", 0.6983, 0.708, 0.1586], ["Ba", 0.1838, 0.0794, 0.9048], ["O", 0.2793, 0.3371, 0.0688], ["Ba", 0.9469, 0.9154, 0.2654], ["O", 0.0663, 0.3443, 0.0568], ["Ba", 0.2513, 0.6355, 0.6406], ["O", 0.2804, 0.8867, 0.8636], ["O", 0.306, 0.2061, 0.5262], ["O", 0.8823, 0.3321, 0.1526], ["Si", 0.5774, 0.3534, 0.4602], ["O", 0.0007, 0.3825, 0.4228], ["O", 0.3796, 0.1253, 0.929], ["Si", 0.8403, 0.915, 0.7059], ["O", 0.4817, 0.5882, 0.6471], ["O", 0.9456, 0.7723, 0.4486], ["O", 0.5728, 0.067, 0.1291], ["O", 0.9332, 0.8359, 0.6445], ["Si", 0.8966, 0.651, 0.4271], ["O", 0.188, 0.303, 0.8775], ["O", 0.7591, 0.4904, 0.7499], ["Ba", 0.4116, 0.3147, 0.8913], ["O", 0.1885, 0.8, 0.0363], ["O", 0.4844, 0.7228, 0.1714], ["Ba", 0.4877, 0.953, 0.9213], ["O", 0.855, 0.0713, 0.3882], ["O", 0.2984, 0.9643, 0.1216], ["O", 0.7077, 0.3157, 0.4537], ["Si", 0.8499, 0.247, 0.8648], ["O", 0.2176, 0.6797, 0.8641], ["O", 0.676, 0.445, 0.9493], ["Si", 0.2676, 0.7815, 0.9322], ["O", 0.5658, 0.8605, 0.5193]]}, "run_times": ["r²SCAN and HSE06 on the channel's crystal in our DFT code (4 atoms): 11 s on 16 vCPUs (Intel Xeon).", "melt, quench and vibrations of the glass with PET-MAD, 6 runs (105 atoms): 1,019 to 1,570 s each on 4 vCPUs (AMD EPYC, Intel Xeon).", "r²SCAN relaxation of the glass in our DFT code, 6 runs (105 atoms): 133 to 418 s each on 16 vCPUs (AMD EPYC).", "levels of the glass in our DFT code, once with HSE06 and twice with dielectric-dependent PBE0, 6 runs (105 atoms): 228 to 705 s each on 16 vCPUs (AMD EPYC, Intel Xeon).", "melt and quench of the insulator on the channel with PET-MAD, 10 runs (287 atoms): 777 to 1,509 s each on 16 vCPUs (AMD EPYC, Intel Xeon).", "r²SCAN relaxation of the stack in our DFT code, 10 runs (377 atoms): 373 to 1,423 s each on 16 vCPUs (AMD EPYC, Intel Xeon)."]}